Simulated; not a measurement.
{"formula": "Rh5PtZn6", "space_group": "Cmmm", "property": "optical response and colour of a metal", "method": {"name": "r²SCAN", "program": "dft", "known_error": "In our tests on 21 metals, its reflectance near 633 nm missed the measured one by 4 percentage points in the median, but by 19 to 28 in copper, TiN and AuAl₂, and in an earlier test by 38 in VN."}, "notes": ["The spectrum is that of independent particles, without local fields or spin–orbit coupling. The free electrons' damping isn't calculated, but taken as 0.1 eV. The transitions between bands are smeared by 0.1 eV, and their lifetimes, which would smooth peaks and dips, are left out.", "A reflectance is a flat surface's at normal incidence, and the colour is that of its mirror reflection in daylight. They and ε are means over polarisations. The film is free-standing and has that mean ε, and the sunlight is AM1.5G. The sphere is far smaller than the wavelength, and a value for a range is a mean over photon energy.", "The lowest plasmon is taken as the first energy at which ε₁ rises through zero with an ε₂ under 2, or under 5 if that zero is sharp. The strongest peak of energy loss can lie far higher. Over 8 eV ε₁ often grazes zero, so the plasmon can be many eV wide, and another zero could have counted. Its energy hasn't been tested against measurement."], "structure": {"cell": {"a": 4.232, "b": 12.696, "c": 5.991}, "sites": [["Rh", "2a", 0, 0, 0], ["Rh", "4i", 0, 0.3333, 0], ["Rh", "4j", 0, 0.334, 0.5], ["Pt", "2d", 0, 0, 0.5], ["Zn", "4l", 0, 0.5, 0.2454], ["Zn", "8n", 0, 0.1682, 0.2483]], "relaxed_in": "r²SCAN", "starting_structure": "a calculated one from the Alexandria database"}, "values": {"unscreened_plasma_energy_of_free_electrons_eV": 6.36, "least_unscreened_plasma_energy_over_polarisations_eV": 6.2, "polarisation_of_plasmon_and_onset": "none, as they are those of the mean ε", "lowest_plasmon_eV": 19.24, "interband_onset_eV": null, "reflectance_percent": {"450 nm": 52, "550 nm": 51, "633 nm": 50, "650 nm": 50}, "permittivity_at_633_nm": {"ε1": -1.1, "ε2": 15}, "interband_ε2": {"0.5 eV": 32, "0.75 eV": 18, "1 eV": 15, "1.25 eV": 12, "1.5 eV": 11, "2 eV": 14, "3 eV": 11, "5 eV": 4.7}, "plasmonic_quality_−ε1/ε2_at_633_nm": 0.08, "colour_CIELAB": {"L*": 77, "a*": -1, "b*": 0, "C*": 1}, "sunlight_absorbed_by_an_opaque_piece_percent": 36, "daylight_through_a_10_nm_film_percent": 29, "width_of_hyperbolic_range_eV": 0.0, "absorption_of_a_small_sphere_in_water_um2_per_um3": {"400 to 700 nm": 19, "700 to 1350 nm": 7.3}, "mean_interband_ε2_from_800_to_2500_nm": 16}, "ground_state": {"method": "r²SCAN", "program": "dft", "energy_above_hull_meV_per_atom": 2, "magnetic_order": "none"}, "notes_on_the_results": {"notes": ["The free electrons' plasma energy is 6.36 eV (6.7 along a, 6.2 along b and 6.2 along c). The mean ε₁ first rises through zero at 4.66 eV, but with an ε₂ of 4.8 that is too damped to count as a plasmon. With such a loss a zero counts only if its width is under a fifth of its energy, and this one's width is 2.28 eV. The lowest zero that is sharp, or has little loss, is the plasmon at 19.24 eV.", "Up to 8 eV, the mean ε₂ of the transitions between bands has local peaks of 15 at 2.2 eV and 8.0 at 5.8 eV. It is already over 1 at 0.3 eV, the lowest energy that is looked at, so no onset is given. A clear window, in which it stays under 1 just above the plasmon, is looked for only where the plasmon lies under 5 eV.", "Between 0.5 and 5 eV, a small sphere of it in water absorbs with its most prominent peak at 4.50 eV, where its cross-section for each volume is 71 μm² per μm³ and ε is −0.73 + 5.1i. The sphere's plasmon needs ε₁ near −3.5 and a small ε₂."]}, "run_times": {"this_property": ["r²SCAN single point with independent-particle optics (12 atoms, 420 k-points, 210-point k-mesh for the optics, 171 bands, k·p interpolation between the k-points): 3.2 min on 4 vCPUs (AMD EPYC)."]}}